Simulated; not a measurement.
{"formula": "MnFe2AlC", "space_group": "C2/m", "property": "Bader charges", "method": {"name": "r²SCAN, with Bader's analysis of the density", "program": "our DFT code", "known_error": "In our tests on over 100 crystals, our DFT code's and VASP's mean charges of an element differed by 0.01 e in the median, and by about 0.3 e at most, in perchlorates, where our DFT code's match a calculation with all the electrons."}, "notes": ["A Bader charge is not an oxidation state: in a salt it's usually smaller, and in an alloy it also counts how the atoms share the space.", "Our own script averages the atoms' charges, and gives any maximum of the density on a bond between two like atoms of a non-metal or metalloid to those atoms.", "Electrons between the atoms, as in an electride, count as an atom's unless the density has a maximum there.", "The remaining notes are on the crystal's structure and ground state.", "r²SCAN puts the magnetic metals Cr, Fe and Co too low in energy beside many of their compounds, so one that has been made can seem unstable, most of all where that element is among its competing phases.", "r²SCAN can give a metal moments that are too large, or that the real one lacks, and can choose the wrong order."], "caution": "The crystal's structure or ground state is in some doubt; see the notes after the results.", "structure": {"cell": {"a": 5.59, "b": 5.281, "c": 3.909, "beta": 92.58}, "sites": [["Mn", "2a", 0, 0, 0], ["Fe", "4f", 0.25, 0.25, 0.5], ["Al", "2b", 0, 0.5, 0], ["C", "2c", 0, 0, 0.5]], "relaxed_in": "r²SCAN", "starting_structure": "a calculated one from the Open Quantum Materials Database"}, "values": {"mean_charges_e": {"Mn": 0.36, "Fe": 0.16, "Al": 0.85, "C": -1.52}, "mean_basin_volumes_Å3": {"Mn": 12.1, "Fe": 12.4, "Al": 11.3, "C": 9.3}}, "ground_state": {"method": "r²SCAN", "program": "our DFT code", "energy_above_hull_meV_per_atom": 77, "magnetic_order": "antiferromagnetic"}, "notes_on_the_results": {"notes": ["The remaining notes are on the crystal's structure and ground state.", "The crystal's relaxation began in space group P4/mmm with 5 atoms in the primitive cell, and didn't keep that symmetry.", "Against the structure on which the magnetic orders were first compared, the lowest one's relaxation strains the crystal by up to 5.1%."]}, "run_times": {"this_property": ["Our DFT code, r²SCAN single point with Bader charges (10 atoms, 800 k-points, spin-polarised): 46 s on 16 vCPUs (AMD EPYC)."]}}